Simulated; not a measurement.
{"material": "ZnS₀.₄₃₇₅Te₀.₅₆₂₅/Al₀.₈₇₅Ga₀.₁₂₅P₀.₅₆₂₅Sb₀.₄₃₇₅ on InP(110)", "family": "junctions between semiconductors of different families", "design": {"substrate": "InP", "face": "110", "first": "ZnS0.4375Te0.5625", "second": "Al0.875Ga0.125P0.5625Sb0.4375"}, "junction": "ZnS₀.₄₃₇₅Te₀.₅₆₂₅/Al₀.₈₇₅Ga₀.₁₂₅P₀.₅₆₂₅Sb₀.₄₃₇₅ on InP(110)", "substrate": "InP", "face": "110", "method": "VASP 6.6.1, with our DFT code for an unfolding. Each layer is strained to the substrate's lattice and relaxed in r²SCAN+rVV10. Its band edges are HSE06's, plus the shift that spin–orbit coupling gives the valence edge in r²SCAN. A superlattice of the two, relaxed in r²SCAN, lines them up. An alloy's conduction edge is the centre of its lowest unfolded valley. In the second layer, high levels have a lower weight in that centre, which falls to nothing between 1.2 and 1.6 eV above the mean energy of the lower half of the valley's weight. In both layers, the small cell gives only each valley's mean over its equivalent points, which is split as the same strain splits it in the parent crystals, by their HSE06 runs. A parent with no gap, or with no run under this sign of strain, takes a similar crystal's splitting. An alloy's valence edge comes from the centre of its cell's three top levels, split again by the standard three-band formula, with its parents' calculated splitting under this strain and the cell's own strength of spin–orbit coupling. In both layers, our DFT code unfolded the small cell's top levels in HSE06, to see which belong to Γ. In both layers, the highest three do.", "check_against_measurements": {"summary": "Against 14 measured junctions between families, the barrier for holes missed by 0.38 eV on average and by up to 0.75. Ten have germanium or its tin alloy as one side, six of them from one laboratory, and all ten steps came out too large in size. Only two join a III–V to a II–VI, and both came out about 0.2 eV too small. The other two, with silicon and copper chloride, came out 0.6 eV too small, and silicon-rich layers were left out of these rules after that was seen. Ten were measured on (001), where the offset depends on the interface's make-up, and all were calculated on (110). Barriers for electrons missed by 0.34 on average, their changes were no better than predicting none, and the gaps weren't scored.", "properties": {"barrier for holes": {"bar": "missed, with values 0.38 eV off on average against a bar of 0.34, though its error in a change is 0.17 where predicting no change has 0.49", "least_change_taken_as_resolved": "0.65 eV"}}, "failed": {"barrier for electrons": "an error in a change of 0.34 eV, against a bar of 0.17 and 0.33 for predicting no change"}}, "limits": "The atoms are at rest and the interfaces abrupt. Each layer is taken as coherent and uniform, whether or not it could be grown so. This method's gaps are mostly too small, by up to about 0.3 eV in cubic III–V compounds, 0.5 in cubic II–VI ones and 0.9 in ZnO, so it can close a narrow gap that is really open. Real interfaces between families mix and dope each other, which is left out. Against the centre of the top levels in cells of 256 atoms, in r²SCAN without spin–orbit coupling, an alloy's valence edge was mostly within 0.04 eV, but up to 0.12 too low in alloys of very unlike anions, whose highest, partly localised level lay up to 0.18 above it. The small cell also mixes the valleys, so the conduction edge can lie 0.3 eV or more above the cell's lowest level, and is then uncertain by about 0.1. The check against measurements was made without the lower weight of high levels or the parents' splitting of the valleys, so it doesn't test those steps.", "definition": "A barrier is the step in energy that a carrier meets in passing from the first layer into the second, as the mean of the superlattice's two interfaces. For electrons it is the second layer's conduction edge less the first's, and for holes the first layer's valence edge less the second's.", "barriers_eV": {"HSE06": {"electrons": 0.067, "holes": -0.499}, "HSE06 with spin–orbit coupling": {"electrons": 0.067, "holes": -0.427}}, "alignment_as_calculated": "of type II, with electrons in the first layer and holes in the second, whose edges lie 1.37 eV apart, though its smaller barrier is near enough to zero for the method's error to change the type", "first_layer": {"material": "ZnS0.4375Te0.5625", "cell": "one special quasirandom structure of 32 atoms", "unstrained_a_by_Vegards_law_A": 5.774, "mean_strain_in_plane_percent": 1.92, "strain_along_growth_axis_percent": -1.18, "mean_tensile_stress_in_plane_GPa": 2.4, "mean_bond_lengths_A": {"Zn–S": 2.396, "Zn–Te": 2.633}, "band_gap_eV": {"HSE06": 1.935, "HSE06 with spin–orbit coupling": 1.8}, "HSE06_valleys_above_conduction_edge_eV": {"Γ": [0.0], "L": [0.8, 0.8, 1.05, 1.05], "X": [1.15, 1.15, 1.1], "Δ": [1.21, 1.21, 1.22]}, "splitting_of_top_two_valence_bands_from_its_parents_under_this_strain_eV": 0.145, "small_cells_own_highest_level_above_the_valence_edge_eV": 0.086, "structure_before_relaxing": {"cell_A": [[8.323, 0.0, 0.0], [0.0, 11.77, 0.0], [0.0, 0.0, 8.073]], "symbols": ["Zn", "S", "Zn", "S", "Zn", "Te", "Zn", "Te", "Zn", "S", "Zn", "S", "Zn", "Te", "Zn", "S", "Zn", "Te", "Zn", "Te", "Zn", "Te", "Zn", "Te", "Zn", "S", "Zn", "S", "Zn", "Te", "Zn", "Te"], "positions_A": [[0.0, 0.0, 1.009], [0.0, 1.471, 3.027], [2.081, 2.942, 3.027], [2.081, 4.414, 1.009], [0.0, 0.0, 5.046], [0.0, 1.471, 7.064], [2.081, 2.942, 7.064], [2.081, 4.414, 5.046], [0.0, 5.885, 1.009], [0.0, 7.356, 3.027], [2.081, 8.828, 3.027], [2.081, 10.299, 1.009], [0.0, 5.885, 5.046], [0.0, 7.356, 7.064], [2.081, 8.828, 7.064], [2.081, 10.299, 5.046], [4.161, 0.0, 1.009], [4.161, 1.471, 3.027], [6.242, 2.942, 3.027], [6.242, 4.414, 1.009], [4.161, 0.0, 5.046], [4.161, 1.471, 7.064], [6.242, 2.942, 7.064], [6.242, 4.414, 5.046], [4.161, 5.885, 1.009], [4.161, 7.356, 3.027], [6.242, 8.828, 3.027], [6.242, 10.299, 1.009], [4.161, 5.885, 5.046], [4.161, 7.356, 7.064], [6.242, 8.828, 7.064], [6.242, 10.299, 5.046]]}, "structure_after_relaxing": {"cell_A": [[8.323, 0.0, 0.0], [0.0, 11.77, 0.0], [0.0, 0.0, 8.069]], "symbols": ["Zn", "S", "Zn", "S", "Zn", "Te", "Zn", "Te", "Zn", "S", "Zn", "S", "Zn", "Te", "Zn", "S", "Zn", "Te", "Zn", "Te", "Zn", "Te", "Zn", "Te", "Zn", "S", "Zn", "S", "Zn", "Te", "Zn", "Te"], "positions_A": [[0.026, -0.174, 1.159], [0.08, 1.378, 2.971], [1.939, 2.896, 2.866], [2.048, 4.476, 1.1], [0.189, -0.036, 4.874], [0.044, 1.396, 7.098], [2.063, 3.091, 7.249], [2.056, 4.469, 4.985], [0.155, 5.917, 1.168], [0.043, 7.465, 2.961], [2.066, 8.812, 2.989], [2.063, 10.266, 1.083], [0.008, 6.099, 4.87], [0.05, 7.453, 7.11], [2.061, 9.099, 7.065], [2.044, 10.245, 4.953], [4.175, -0.322, 1.056], [4.129, 1.419, 2.977], [6.44, 2.711, 3.023], [6.256, 4.464, 1.08], [3.96, -0.167, 5.002], [4.092, 1.382, 7.108], [6.222, 2.913, 7.055], [6.264, 4.477, 4.965], [3.986, 5.889, 1.18], [4.102, 7.462, 2.961], [6.235, 8.682, 2.892], [6.279, 10.263, 1.115], [4.146, 6.059, 4.854], [4.119, 7.456, 7.105], [6.265, 8.961, 7.249], [6.265, 10.282, 4.985]]}}, "second_layer": {"material": "Al0.875Ga0.125P0.5625Sb0.4375", "cell": "one special quasirandom structure of 32 atoms", "unstrained_a_by_Vegards_law_A": 5.765, "mean_strain_in_plane_percent": 2.08, "strain_along_growth_axis_percent": -1.18, "mean_tensile_stress_in_plane_GPa": 3.4, "mean_bond_lengths_A": {"Al–P": 2.429, "Al–Sb": 2.651, "Ga–P": 2.443, "Ga–Sb": 2.641}, "band_gap_eV": {"HSE06": 1.504, "HSE06 with spin–orbit coupling": 1.44}, "HSE06_valleys_above_conduction_edge_eV": {"X": [0.0, 0.0, 0.0], "Δ": [0.08, 0.08, 0.12], "L": [0.4, 0.4, 0.66, 0.66], "Γ": [0.58]}, "splitting_of_top_two_valence_bands_from_its_parents_under_this_strain_eV": 0.188, "small_cells_own_highest_level_above_the_valence_edge_eV": 0.079, "structure_before_relaxing": {"cell_A": [[8.323, 0.0, 0.0], [0.0, 11.77, 0.0], [0.0, 0.0, 8.053]], "symbols": ["Al", "P", "Al", "P", "Ga", "P", "Al", "P", "Al", "P", "Al", "P", "Al", "Sb", "Al", "Sb", "Al", "P", "Ga", "P", "Al", "Sb", "Al", "Sb", "Al", "P", "Al", "Sb", "Al", "Sb", "Al", "Sb"], "positions_A": [[0.0, 0.0, 1.007], [0.0, 1.471, 3.02], [2.081, 2.942, 3.02], [2.081, 4.414, 1.007], [0.0, 0.0, 5.033], [0.0, 1.471, 7.046], [2.081, 2.942, 7.046], [2.081, 4.414, 5.033], [0.0, 5.885, 1.007], [0.0, 7.356, 3.02], [2.081, 8.828, 3.02], [2.081, 10.299, 1.007], [0.0, 5.885, 5.033], [0.0, 7.356, 7.046], [2.081, 8.828, 7.046], [2.081, 10.299, 5.033], [4.161, 0.0, 1.007], [4.161, 1.471, 3.02], [6.242, 2.942, 3.02], [6.242, 4.414, 1.007], [4.161, 0.0, 5.033], [4.161, 1.471, 7.046], [6.242, 2.942, 7.046], [6.242, 4.414, 5.033], [4.161, 5.885, 1.007], [4.161, 7.356, 3.02], [6.242, 8.828, 3.02], [6.242, 10.299, 1.007], [4.161, 5.885, 5.033], [4.161, 7.356, 7.046], [6.242, 8.828, 7.046], [6.242, 10.299, 5.033]]}, "structure_after_relaxing": {"cell_A": [[8.323, 0.0, 0.0], [0.0, 11.77, 0.0], [0.0, 0.0, 8.057]], "symbols": ["Al", "P", "Al", "P", "Ga", "P", "Al", "P", "Al", "P", "Al", "P", "Al", "Sb", "Al", "Sb", "Al", "P", "Ga", "P", "Al", "Sb", "Al", "Sb", "Al", "P", "Al", "Sb", "Al", "Sb", "Al", "Sb"], "positions_A": [[0.147, 0.122, 1.048], [0.042, 1.566, 2.98], [2.064, 2.938, 3.0], [2.055, 4.378, 1.067], [0.012, 0.25, 5.009], [0.063, 1.566, 7.103], [1.958, 3.097, 7.054], [2.051, 4.371, 4.958], [0.011, 5.707, 1.158], [0.053, 7.276, 2.956], [2.054, 8.692, 2.881], [2.044, 10.361, 1.124], [0.171, 5.857, 4.858], [0.056, 7.29, 7.085], [2.076, 8.995, 7.243], [2.063, 10.354, 4.979], [3.997, -0.008, 1.173], [4.113, 1.579, 2.95], [6.253, 2.823, 2.9], [6.272, 4.379, 1.088], [4.162, 0.168, 4.847], [4.132, 1.556, 7.093], [6.401, 2.953, 7.229], [6.258, 4.401, 4.999], [4.151, 5.682, 1.135], [4.108, 7.265, 2.96], [6.264, 8.526, 3.002], [6.262, 10.35, 1.086], [3.977, 5.826, 4.88], [4.096, 7.29, 7.084], [6.237, 8.814, 7.042], [6.268, 10.355, 4.939]]}}, "superlattice_before_relaxing": {"cell_A": [[8.323, 0.0, 0.0], [0.0, 11.77, 0.0], [0.0, 0.0, 32.252]], "symbols": ["Zn", "S", "Zn", "S", "Zn", "Te", "Zn", "Te", "Zn", "S", "Zn", "S", "Zn", "Te", "Zn", "S", "Zn", "Te", "Zn", "Te", "Zn", "Te", "Zn", "Te", "Zn", "S", "Zn", "S", "Zn", "Te", "Zn", "Te", "Zn", "S", "Zn", "S", "Zn", "Te", "Zn", "Te", "Zn", "S", "Zn", "S", "Zn", "Te", "Zn", "S", "Zn", "Te", "Zn", "Te", "Zn", "Te", "Zn", "Te", "Zn", "S", "Zn", "S", "Zn", "Te", "Zn", "Te", "Al", "P", "Al", "P", "Ga", "P", "Al", "P", "Al", "P", "Al", "P", "Al", "Sb", "Al", "Sb", "Al", "P", "Ga", "P", "Al", "Sb", "Al", "Sb", "Al", "P", "Al", "Sb", "Al", "Sb", "Al", "Sb", "Al", "P", "Al", "P", "Ga", "P", "Al", "P", "Al", "P", "Al", "P", "Al", "Sb", "Al", "Sb", "Al", "P", "Ga", "P", "Al", "Sb", "Al", "Sb", "Al", "P", "Al", "Sb", "Al", "Sb", "Al", "Sb"], "positions_A": [[0.026, 11.596, 1.159], [0.08, 1.378, 2.971], [1.939, 2.896, 2.866], [2.048, 4.476, 1.1], [0.189, 11.734, 4.874], [0.044, 1.396, 7.098], [2.063, 3.091, 7.249], [2.056, 4.469, 4.985], [0.155, 5.917, 1.168], [0.043, 7.465, 2.961], [2.066, 8.812, 2.989], [2.063, 10.266, 1.083], [0.008, 6.099, 4.87], [0.05, 7.453, 7.11], [2.061, 9.099, 7.065], [2.044, 10.245, 4.953], [4.175, 11.448, 1.056], [4.129, 1.419, 2.977], [6.44, 2.711, 3.023], [6.256, 4.464, 1.08], [3.96, 11.603, 5.002], [4.092, 1.382, 7.108], [6.222, 2.913, 7.055], [6.264, 4.477, 4.965], [3.986, 5.889, 1.18], [4.102, 7.462, 2.961], [6.235, 8.682, 2.892], [6.279, 10.263, 1.115], [4.146, 6.059, 4.854], [4.119, 7.456, 7.105], [6.265, 8.961, 7.249], [6.265, 10.282, 4.985], [0.026, 11.596, 9.228], [0.08, 1.378, 11.04], [1.939, 2.896, 10.935], [2.048, 4.476, 9.169], [0.189, 11.734, 12.943], [0.044, 1.396, 15.167], [2.063, 3.091, 15.318], [2.056, 4.469, 13.054], [0.155, 5.917, 9.237], [0.043, 7.465, 11.03], [2.066, 8.812, 11.058], [2.063, 10.266, 9.153], [0.008, 6.099, 12.939], [0.05, 7.453, 15.179], [2.061, 9.099, 15.134], [2.044, 10.245, 13.022], [4.175, 11.448, 9.125], [4.129, 1.419, 11.046], [6.44, 2.711, 11.092], [6.256, 4.464, 9.149], [3.96, 11.603, 13.071], [4.092, 1.382, 15.177], [6.222, 2.913, 15.125], [6.264, 4.477, 13.034], [3.986, 5.889, 9.25], [4.102, 7.462, 11.03], [6.235, 8.682, 10.961], [6.279, 10.263, 9.185], [4.146, 6.059, 12.923], [4.119, 7.456, 15.174], [6.265, 8.961, 15.318], [6.265, 10.282, 13.054], [0.147, 0.122, 17.186], [0.042, 1.566, 19.119], [2.064, 2.938, 19.139], [2.055, 4.378, 17.205], [0.012, 0.25, 21.147], [0.063, 1.566, 23.242], [1.958, 3.097, 23.193], [2.051, 4.371, 21.096], [0.011, 5.707, 17.297], [0.053, 7.276, 19.094], [2.054, 8.692, 19.02], [2.044, 10.361, 17.262], [0.171, 5.857, 20.996], [0.056, 7.29, 23.223], [2.076, 8.995, 23.381], [2.063, 10.354, 21.118], [3.997, 11.762, 17.311], [4.113, 1.579, 19.089], [6.253, 2.823, 19.039], [6.272, 4.379, 17.226], [4.162, 0.168, 20.985], [4.132, 1.556, 23.231], [6.401, 2.953, 23.367], [6.258, 4.401, 21.137], [4.151, 5.682, 17.273], [4.108, 7.265, 19.099], [6.264, 8.526, 19.14], [6.262, 10.35, 17.224], [3.977, 5.826, 21.018], [4.096, 7.29, 23.222], [6.237, 8.814, 23.18], [6.268, 10.355, 21.077], [0.147, 0.122, 25.243], [0.042, 1.566, 27.176], [2.064, 2.938, 27.195], [2.055, 4.378, 25.262], [0.012, 0.25, 29.204], [0.063, 1.566, 31.299], [1.958, 3.097, 31.25], [2.051, 4.371, 29.153], [0.011, 5.707, 25.354], [0.053, 7.276, 27.151], [2.054, 8.692, 27.077], [2.044, 10.361, 25.319], [0.171, 5.857, 29.053], [0.056, 7.29, 31.28], [2.076, 8.995, 31.438], [2.063, 10.354, 29.174], [3.997, 11.762, 25.368], [4.113, 1.579, 27.146], [6.253, 2.823, 27.096], [6.272, 4.379, 25.283], [4.162, 0.168, 29.042], [4.132, 1.556, 31.288], [6.401, 2.953, 31.424], [6.258, 4.401, 29.194], [4.151, 5.682, 25.33], [4.108, 7.265, 27.156], [6.264, 8.526, 27.197], [6.262, 10.35, 25.281], [3.977, 5.826, 29.075], [4.096, 7.29, 31.279], [6.237, 8.814, 31.237], [6.268, 10.355, 29.134]]}, "superlattice_after_relaxing": {"cell_A": [[8.323, 0.0, 0.0], [0.0, 11.77, 0.0], [0.0, 0.0, 32.252]], "symbols": ["Zn", "S", "Zn", "S", "Zn", "Te", "Zn", "Te", "Zn", "S", "Zn", "S", "Zn", "Te", "Zn", "S", "Zn", "Te", "Zn", "Te", "Zn", "Te", "Zn", "Te", "Zn", "S", "Zn", "S", "Zn", "Te", "Zn", "Te", "Zn", "S", "Zn", "S", "Zn", "Te", "Zn", "Te", "Zn", "S", "Zn", "S", "Zn", "Te", "Zn", "S", "Zn", "Te", "Zn", "Te", "Zn", "Te", "Zn", "Te", "Zn", "S", "Zn", "S", "Zn", "Te", "Zn", "Te", "Al", "P", "Al", "P", "Ga", "P", "Al", "P", "Al", "P", "Al", "P", "Al", "Sb", "Al", "Sb", "Al", "P", "Ga", "P", "Al", "Sb", "Al", "Sb", "Al", "P", "Al", "Sb", "Al", "Sb", "Al", "Sb", "Al", "P", "Al", "P", "Ga", "P", "Al", "P", "Al", "P", "Al", "P", "Al", "Sb", "Al", "Sb", "Al", "P", "Ga", "P", "Al", "Sb", "Al", "Sb", "Al", "P", "Al", "Sb", "Al", "Sb", "Al", "Sb"], "positions_A": [[0.042, 11.798, 0.871], [0.075, 1.304, 2.903], [1.939, 2.798, 2.802], [2.014, 4.34, 0.977], [0.178, 11.663, 4.814], [0.044, 1.332, 7.054], [2.061, 3.03, 7.208], [2.064, 4.389, 4.916], [0.163, 5.895, 1.114], [0.053, 7.395, 2.967], [2.061, 8.749, 3.021], [2.039, 10.277, 1.118], [0.015, 6.013, 4.862], [0.053, 7.368, 7.099], [2.057, 9.026, 7.065], [2.041, 10.185, 4.959], [4.176, 11.489, 0.9], [4.133, 1.33, 2.952], [6.438, 2.627, 3.031], [6.286, 4.389, 1.111], [3.96, 11.542, 4.995], [4.093, 1.324, 7.104], [6.225, 2.854, 7.062], [6.26, 4.407, 4.961], [3.973, 5.831, 1.107], [4.106, 7.394, 2.938], [6.257, 8.625, 2.859], [6.308, 10.251, 1.058], [4.147, 5.997, 4.822], [4.112, 7.376, 7.084], [6.264, 8.868, 7.209], [6.26, 10.212, 4.951], [0.021, 11.537, 9.194], [0.068, 1.294, 11.039], [1.933, 2.803, 10.915], [2.043, 4.394, 9.141], [0.161, 11.68, 12.977], [0.029, 1.454, 15.174], [2.059, 3.145, 15.368], [2.048, 4.386, 13.007], [0.15, 5.837, 9.231], [0.037, 7.404, 11.013], [2.06, 8.76, 11.061], [2.059, 10.204, 9.145], [0.013, 6.008, 12.896], [0.056, 7.34, 15.162], [2.056, 9.119, 15.203], [2.031, 10.187, 13.046], [4.172, 11.391, 9.123], [4.124, 1.332, 11.076], [6.433, 2.638, 11.132], [6.248, 4.386, 9.174], [3.959, 11.544, 13.142], [4.105, 1.461, 15.189], [6.232, 3.09, 15.359], [6.266, 4.404, 13.075], [3.972, 5.821, 9.236], [4.097, 7.399, 11.012], [6.227, 8.625, 10.894], [6.274, 10.2, 9.12], [4.139, 5.95, 12.868], [4.091, 7.336, 15.134], [6.241, 8.84, 15.177], [6.253, 10.213, 12.973], [0.143, -0.004, 17.42], [0.04, 1.63, 19.176], [2.067, 3.016, 19.194], [2.076, 4.48, 17.301], [0.011, 0.319, 21.198], [0.066, 1.629, 23.276], [1.961, 3.157, 23.234], [2.048, 4.435, 21.151], [0.006, 5.75, 17.319], [0.05, 7.341, 19.093], [2.066, 8.747, 19.005], [2.076, 10.36, 17.219], [0.171, 5.922, 21.004], [0.058, 7.362, 23.229], [2.08, 9.061, 23.38], [2.061, 10.418, 21.109], [4.0, 11.78, 17.392], [4.111, 1.652, 19.105], [6.248, 2.904, 19.048], [6.235, 4.476, 17.241], [4.164, 0.228, 20.994], [4.136, 1.615, 23.234], [6.404, 3.013, 23.374], [6.262, 4.464, 21.154], [4.144, 5.768, 17.326], [4.106, 7.337, 19.134], [6.253, 8.582, 19.177], [6.227, 10.344, 17.235], [3.977, 5.881, 21.043], [4.101, 7.36, 23.238], [6.24, 8.887, 23.234], [6.271, 10.416, 21.119], [0.154, 0.18, 25.26], [0.049, 1.638, 27.167], [2.071, 3.014, 27.215], [2.06, 4.453, 25.288], [0.027, 0.286, 29.154], [0.074, 1.536, 31.24], [1.963, 3.071, 31.224], [2.062, 4.44, 29.197], [0.014, 5.778, 25.359], [0.056, 7.328, 27.171], [2.06, 8.74, 27.093], [2.048, 10.414, 25.329], [0.17, 5.93, 29.089], [0.055, 7.4, 31.292], [2.077, 9.035, 31.429], [2.08, 10.413, 29.172], [3.999, 11.819, 25.363], [4.118, 1.655, 27.115], [6.258, 2.895, 27.07], [6.276, 4.453, 25.27], [4.168, 0.224, 28.981], [4.127, 1.498, 31.26], [6.404, 2.839, 31.236], [6.258, 4.467, 29.165], [4.157, 5.752, 25.346], [4.114, 7.319, 27.181], [6.269, 8.579, 27.282], [6.267, 10.407, 25.356], [3.991, 5.915, 29.123], [4.119, 7.404, 31.323], [6.262, 8.944, 31.421], [6.269, 10.409, 29.239]]}, "run_times": ["HSE06 levels of the 32-atom cell in our DFT code, 2 runs (32 atoms): 16 to 18 s each on 16 vCPUs (AMD EPYC, Intel Xeon)."]}